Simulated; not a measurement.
{"what": "The passage of one Pd atom through monolayer h-BN with a single B vacancy whose 3 rim atoms are replaced by O.", "series": ["Metals through monolayer h-BN with a single B vacancy whose 3 rim atoms are replaced by O (the metal changes)", "Pd through openings in monolayer h-BN (the opening changes)"], "method": "Plane-wave PAW DFT in our DFT code, with a smooth cutoff about 540 eV, Gaussian smearing of 0.01 eV, a dipole correction and a search for lower electronic states at each minimum and top. Structures, and every value that names no other method, are from r²SCAN+rVV10 on Γ alone, at its own lattice constant. The values of HSE06+rVV10, rev-vdW-DF2, RPBE are single points at those structures, and not their own minima or saddles. HSE06's rVV10 has our DFT code's own fitted damping. RPBE has no dispersion. The periodic cell is neutral, with one guest, and the sheet free-standing, with no substrate, metal film or field. Energies are static, with no zero-point or thermal terms, and with collinear spin and no spin–orbit coupling.", "search": "The learned potential PET-MAD-S 1.6 proposed the structures: it dropped the atom on up to ten spots of each face (or of one, where they're alike) and put it at 16 random places in the sheet, all within 2.3 Å of the defect's middle, and relaxed 8 ways through, of which 1 had its minima relaxed in DFT. The minima and tops given here were then relaxed in r²SCAN+rVV10, with every atom free and the cell fixed, the tops by a climbing elastic band. The atom was also dropped into the widest channel in r²SCAN+rVV10 itself. The path is the lowest over all those hops, which may be joined through copies by symmetry. Hops that looked far lower than the highest weren't climbed. No path was tried on which the atom stays behind in place of one of the sheet's, so a lower route may exist.", "lab_check": "The barriers are unchecked, as we found no measured one for a metal's passage through a known opening. Against related measurements, mostly on supported sheets or bulk crystals, r²SCAN+rVV10 missed two of our marks. Taking a top under the free atom's energy plus 0.3 eV as passable, it gave 4 of 5 reported outcomes (3 of them inferred with DFT's help), but not the only one that was blocked, Au at bilayer silica. For K on graphene it gave a binding 46% (0.46 eV) stronger, and a height just over 7% lower, than those on graphite, against marks of 25% and 7%. It met our marks on 6 bond lengths in graphene's holes (1.2% off on average; 4 are EXAFS fits of N-doped carbon powders) and on adatoms' sites and magnetism (5 of 6 right, but not Co's site).", "known_errors": "The search can miss a lower path or minimum. A second one, with other random starts and twice the effort, moved 5 of 58 random cases' barriers by over 0.1 eV: one down by 0.4 eV (53%), and four up by 8 to 14%. Another learned potential led DFT to a barrier over 0.1 eV lower in 2 of 27 (by 4 to 5%), and to such a deeper minimum in 1 of 28 (by 7% of its binding). Cells about twice as large moved 10 barriers by 0.05 eV on average (1.5% of their mean, but 45% of the smallest), and their binding energies by up to 7%, though the cases that depend most on the k-mesh weren't among them. In 4 cases VASP, on the same structures, differed by up to 0.02 eV in the barrier (at most 8%) and up to 0.13 eV in the binding energy (29% of that one).", "definitions": "A minimum counts if the guest has pulled none of the sheet's atoms from its place and lies within 3.1 Å of the defect's axis, or else only where no other was found. A landing is the lowest such one that an atom dropped from that side relaxed into, which can lie within the sheet, or at which the proposed paths stopped at over 0.5 Å from the middle on that side, if the way from there has the same top. A barrier is the path's top over that landing, so it leaves out the energy to get away again afterwards. The binding energy is the free atom's and the empty sheet's, less that of the deepest minimum that counts, which needn't lie on the path. A height is over the sheet's middle plane, as that lies about the atom. The solid metal is fcc Pd.", "empty_sheet": {"cell": "O3B35N33", "unstrained_lattice_constant_A": 2.499, "faces_are_alike": true, "widest_straight_channel_radius_to_the_nuclei_A": 1.54, "buckling_A": 0.01, "cell_moment_muB": {"r²SCAN+rVV10": 0.0, "HSE06+rVV10": 0.0, "rev-vdW-DF2": 0.0, "RPBE": 0.0}, "highest_filled_and_lowest_empty_level_from_the_upper_vacuum_eV": {"r²SCAN+rVV10": [-6.14, -0.83], "HSE06+rVV10": [-6.69, -1.02]}, "about": "This is the lowest form that was found from starts near the plain cut. One whose atoms have hopped to other sites could be lower.", "largest_move_as_the_opening_relaxed_A": 0.1}, "free_atom_moment_muB": {"r²SCAN+rVV10": 0.0, "HSE06+rVV10": 0.0, "rev-vdW-DF2": 0.0, "RPBE": 0.0}, "energies": {"barrier_from_above_eV": {"r²SCAN+rVV10": 2.41, "HSE06+rVV10": 2.68, "rev-vdW-DF2": 2.25, "RPBE": 2.02}, "binding_energy_eV": {"r²SCAN+rVV10": 1.32, "HSE06+rVV10": 1.01, "rev-vdW-DF2": 1.13, "RPBE": 0.51}, "top_over_the_free_atom_eV": {"r²SCAN+rVV10": 1.09, "HSE06+rVV10": 1.67, "rev-vdW-DF2": 1.12, "RPBE": 1.51}, "deepest_minimum_over_the_solid_metal_eV": {"r²SCAN+rVV10": 3.12}, "top_over_the_solid_metal_eV": {"r²SCAN+rVV10": 5.53}, "deepest_minimum_over_an_adatom_on_the_perfect_sheet_eV": {"r²SCAN+rVV10": -0.03, "HSE06+rVV10": -0.02, "rev-vdW-DF2": -0.02, "RPBE": -0.03}, "top_over_an_adatom_on_the_perfect_sheet_eV": {"r²SCAN+rVV10": 2.38, "HSE06+rVV10": 2.66, "rev-vdW-DF2": 2.23, "RPBE": 1.99}}, "agreement": {"barrier_from_above": "The 4 functionals span 0.66 eV (27% of r²SCAN+rVV10's value), and agree on the sign.", "binding_energy": "The 4 functionals span 0.81 eV (61% of r²SCAN+rVV10's value), and agree on the sign.", "top_over_the_free_atom": "The 4 functionals span 0.58 eV (53% of r²SCAN+rVV10's value), and agree on the sign."}, "rates": {"about": "log₁₀ of the passages a second of an atom at the upper landing, by Arrhenius's law with an assumed, and not calculated, attempt frequency of 10¹³ per second. It leaves out getting away on the far side, and the atom's leaving by easier ways.", "at_100_C": {"r²SCAN+rVV10": -19.5, "HSE06+rVV10": -23.2, "rev-vdW-DF2": -17.4, "RPBE": -14.3, "spread_in_decades": 8.9}, "at_400_C": {"r²SCAN+rVV10": -5.0, "HSE06+rVV10": -7.1, "rev-vdW-DF2": -3.8, "RPBE": -2.1, "spread_in_decades": 4.9}}, "landing_from_above": {"height_A": 2.08, "nearest_neighbours_A": {"N": [2.11]}, "guest_hirshfeld_moment_muB": 0.0, "guest_bader_charge_e": 0.06, "largest_move_of_a_sheet_atom_A": 0.08, "cell_moment_muB": {"r²SCAN+rVV10": 0.0, "HSE06+rVV10": 0.0, "rev-vdW-DF2": 0.0, "RPBE": 0.0}, "highest_filled_and_lowest_empty_level_from_the_upper_vacuum_eV": {"r²SCAN+rVV10": [-4.68, -2.42], "HSE06+rVV10": [-5.32, -2.13]}}, "top_of_the_path": {"height_A": -1.99, "nearest_neighbours_A": {"B": [1.94], "O": [1.95]}, "guest_hirshfeld_moment_muB": 0.0, "guest_bader_charge_e": 0.08, "sheet_bonds_opened": ["B–O from 1.37 to 2.60 Å"], "largest_move_of_a_sheet_atom_A": 1.82, "cell_moment_muB": {"r²SCAN+rVV10": 0.0, "HSE06+rVV10": 0.0, "rev-vdW-DF2": 0.0, "RPBE": 0.0}, "highest_filled_and_lowest_empty_level_from_the_upper_vacuum_eV": {"r²SCAN+rVV10": [-5.27, -3.06], "HSE06+rVV10": [-6.04, -2.78]}, "energy_of_bending_the_sheet_alone_eV": 5.27}, "path": {"about": "From above to below, in r²SCAN+rVV10. Energies count from the landing from above, and the images' include the smearing's entropy.", "steps": [{"minimum_eV": 0.0, "height_A": 2.08, "nearest_neighbours_A": {"N": [2.11]}}, {"hop": "climbed", "top_eV": 2.19, "images_height_A": [2.08, 2.06, 2.01, 1.9, 1.58, 0.87, -0.04, -0.48, -0.63], "images_eV": [0.0, 0.19, 0.35, 0.41, 0.78, 2.19, 1.81, 1.55, 1.47], "images_cell_moment_muB": [0, 0, 0, 0, 0, 0, 0, 0, 0]}, {"minimum_eV": 1.47, "height_A": -0.63, "nearest_neighbours_A": {"B": [1.94, 2.27], "O": [1.97, 2.15]}}, {"hop": "climbed", "top_eV": 2.41, "images_height_A": [-0.63, -0.88, -1.51, -1.99, -2.24, -2.24, -2.11, -2.08], "images_eV": [1.47, 1.56, 2.24, 2.41, 1.09, 0.45, 0.07, 0.0], "images_cell_moment_muB": [0, 0, 0, 0, 0, 0, 0, 0]}, {"minimum_eV": 0.0, "height_A": -2.08, "nearest_neighbours_A": {"N": [2.11]}}], "crosses_this_far_from_the_axis_A": 0.7}, "structures": {"about": "Cartesian positions in Å, from r²SCAN+rVV10, of the guest and of 24 of the sheet's atoms about its way.", "cell": [[14.996, 0.0, 0.0], [-7.498, 12.987, 0.0], [0.0, 0.0, 14.0]], "empty": ["O 1.34 -0.77 0.00", "B -1.22 2.17 0.00", "O 0.00 1.54 0.00", "N -1.25 3.62 0.00", "B 1.27 -2.14 0.00", "N 2.51 -2.89 0.00", "B 2.49 -0.03 0.00", "B 1.22 2.17 0.00", "N 2.46 1.42 0.00", "B 0.00 4.34 0.00", "N 1.25 3.62 0.00", "B -5.00 0.00 0.00", "N -3.76 -0.73 0.00", "N -4.99 1.44 0.00", "B -2.50 -4.33 0.00", "B -3.76 -2.17 0.00", "N -2.51 -2.89 0.00", "B -2.49 -0.03 0.00", "O -1.34 -0.77 0.00", "B -3.72 2.15 0.00", "N -2.46 1.42 0.00", "B 0.00 -4.30 0.00", "B -1.27 -2.14 0.00", "N 0.00 -2.84 0.00"], "landing_from_above": ["Pd -2.48 1.42 2.11", "O 1.34 -0.77 0.00", "B -1.20 2.18 0.07", "O 0.01 1.54 0.02", "N -1.25 3.63 0.02", "B 1.27 -2.14 0.00", "N 2.51 -2.89 -0.01", "B 2.49 -0.03 0.00", "B 1.22 2.18 0.01", "N 2.46 1.42 0.00", "B 0.00 4.34 0.01", "N 1.25 3.62 0.01", "B -5.00 0.00 0.00", "N -3.76 -0.73 0.01", "N -5.00 1.44 0.02", "B -2.50 -4.33 -0.01", "B -3.76 -2.17 -0.01", "N -2.51 -2.89 0.00", "B -2.49 -0.05 0.06", "O -1.33 -0.78 0.00", "B -3.74 2.16 0.07", "N -2.46 1.42 -0.01", "B 0.00 -4.30 -0.01", "B -1.27 -2.15 0.00", "N 0.00 -2.84 0.00"], "top_of_the_path": ["Pd -1.93 -0.06 -2.57", "O 1.31 -0.79 0.05", "B -1.24 2.21 -0.19", "O -0.04 1.55 -0.24", "N -1.26 3.64 0.00", "B 1.27 -2.17 0.05", "N 2.51 -2.89 0.18", "B 2.47 -0.04 0.04", "B 1.19 2.17 -0.09", "N 2.43 1.41 -0.01", "B -0.01 4.35 0.02", "N 1.23 3.62 -0.02", "B -5.01 0.02 -0.11", "N -3.77 -0.69 -0.38", "N -5.00 1.46 -0.01", "B -2.49 -4.31 -0.13", "B -3.72 -2.16 -0.34", "N -2.48 -2.89 -0.39", "B -2.74 0.19 -0.82", "O -0.87 -1.41 -1.64", "B -3.76 2.20 -0.03", "N -2.51 1.51 -0.30", "B 0.01 -4.32 0.09", "B -1.15 -2.31 -0.71", "N 0.03 -2.90 -0.06"]}, "run_times": ["relaxation with r²SCAN+rVV10 in our DFT code (2 atoms): 4 s on 8 vCPUs (AMD EPYC).", "starting structures, relaxed by the learned potential PET-MAD-S 1.6 (71 atoms): 59 s on 4 vCPUs (AMD EPYC).", "r²SCAN+rVV10 relaxations in our DFT code, with searches for lower electronic states, 11 runs (71 to 72 atoms): 30 to 157 s each on 16 vCPUs (AMD EPYC, Intel Xeon).", "a search for resting places and paths, by the learned potential PET-MAD-S 1.6 (72 atoms): 2,383 s on 8 vCPUs (AMD EPYC).", "r²SCAN+rVV10 climbing elastic band in our DFT code, with a search for lower electronic states at its top, 2 runs (72 atoms): 316 to 422 s each on 16 vCPUs (AMD EPYC).", "single points in our DFT code, with searches for lower electronic states, by r²SCAN+rVV10, rev-vdW-DF2, RPBE, 4 runs (1 to 72 atoms): 58 to 388 s each on 16 vCPUs (AMD EPYC, Intel Xeon).", "HSE06+rVV10 single point in our DFT code, started from r²SCAN+rVV10's, with searches for lower electronic states, 4 runs (1 to 72 atoms): 20 to 30 s each on one H200.", "single points in our DFT code, with searches for lower electronic states, by r²SCAN+rVV10 (71 atoms): 69 s on 16 vCPUs (AMD EPYC).", "r²SCAN+rVV10 relaxation of the solid metal in our DFT code (1 atoms): 8 s on 8 vCPUs (AMD EPYC)."]}